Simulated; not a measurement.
{"formula": "Cu3Sn", "space_group": "Cmcm", "property": "a structure, formation energy and energy above competing phases from up to four learned potentials", "method": {"name": "a look by learned potentials, starting from the crystal as relaxed in r²SCAN", "program": "UPET 0.3.1; MACE 0.3.16; ASE 3.30", "run_in": "the learned potential PET-MAD", "as_run": ["Learned potentials relaxed the crystal again, with its symmetry kept, so the structure and all values here come from their relaxations and not from DFT's. They give no moments and no gap. This is PET-MAD's structure."], "in_general": "Up to four learned potentials, and not DFT, relax the crystal, its elements and its likeliest competing phases: PET-MAD 1.6 and PET-OMATPES, which learned r²SCAN, and PET-OMat and MACE-MPA-0, which learned PBE. The first that suits it gives the values. None has dispersion or tells magnetic orders apart. For nine in ten dense, nonmagnetic crystals, volume was within 1% of r²SCAN's, and energy above competing phases within 25 meV per atom. ASE relaxes each structure, and our own scripts compare their energies. A gas is taken as a solid, with a fixed correction to r²SCAN's gas in the potentials that learned that functional."}, "notes": ["potential | learned from | space group | volume (Å³ per atom) | formation energy (eV per atom) | height above the lowest mixture (meV per atom) | height above the formula's lowest other listed structure (meV per atom)", "Fixed settings of the potentials' relaxations of a crystal and its competing phases, unless a run says otherwise: BFGS moves the atoms and the cell together, in steps of up to 0.15 Å, until the forces are under 0.003 eV/Å or ten energies in a row lie within 0.04 meV per atom. It stops after 300 steps, or fewer in a cell of over 20 atoms, and has then settled only if its energy moved by under 2 meV per atom in the last fifth of those steps."], "structure": {"cell": {"a": 5.482, "b": 47.904, "c": 4.274}, "sites": [["Cu", "4c", 0, 0.0302, 0.25], ["Cu", "4c", 0, 0.1293, 0.25], ["Cu", "4c", 0, 0.2296, 0.25], ["Cu", "4c", 0, 0.3298, 0.25], ["Cu", "4c", 0, 0.4305, 0.25], ["Cu", "8g", 0.2368, 0.9844, 0.25], ["Cu", "8g", 0.244, 0.5843, 0.25], ["Cu", "8g", 0.2459, 0.6845, 0.25], ["Cu", "8g", 0.2465, 0.7845, 0.25], ["Cu", "8g", 0.2484, 0.8845, 0.25], ["Sn", "4c", 0, 0.534, 0.25], ["Sn", "4c", 0, 0.6344, 0.25], ["Sn", "4c", 0, 0.7344, 0.25], ["Sn", "4c", 0, 0.8343, 0.25], ["Sn", "4c", 0, 0.9336, 0.25]], "relaxed_in": "r²SCAN", "starting_structure": "a measured one from the Crystallography Open Database"}, "values": {"volume_in_a_learned_potential_at_its_own_relaxed_structure_in_Å³_per_atom": 14.03, "formation_energy_in_a_learned_potential_at_its_own_relaxed_structures_in_eV_per_atom": 0.028, "energy_above_competing_phases_in_a_learned_potential_at_its_own_relaxed_structures_in_meV_per_atom": 28}, "notes_on_the_results": {"notes": ["Learned potentials relaxed the crystal again, with its symmetry kept, so the structure and all values here come from their relaxations and not from DFT's. They give no moments and no gap. This is PET-MAD's structure.", "Relaxed Cu₃Sn: space group Cmcm, 40 atoms in the primitive cell, 14.03 Å³ per atom, 9.15 g/cm³", "{\"group\": \"Cmcm\", \"cell\": {\"a\": 5.488, \"b\": 47.85, \"c\": 4.275}, \"sites\": [[\"Cu\", \"4c\", 0, 0.0304, 0.25], [\"Cu\", \"4c\", 0, 0.13, 0.25], [\"Cu\", \"4c\", 0, 0.23, 0.25], [\"Cu\", \"4c\", 0, 0.3299, 0.25], [\"Cu\", \"4c\", 0, 0.4304, 0.25], [\"Cu\", \"8g\", 0.2375, 0.9844, 0.25], [\"Cu\", \"8g\", 0.246, 0.5845, 0.25], [\"Cu\", \"8g\", 0.2472, 0.6845, 0.25], [\"Cu\", \"8g\", 0.247, 0.7843, 0.25], [\"Cu\", \"8g\", 0.2486, 0.8842, 0.25], [\"Sn\", \"4c\", 0, 0.5343, 0.25], [\"Sn\", \"4c\", 0, 0.6343, 0.25], [\"Sn\", \"4c\", 0, 0.7341, 0.25], [\"Sn\", \"4c\", 0, 0.8341, 0.25], [\"Sn\", \"4c\", 0, 0.9335, 0.25]]}", "Neighbours: Cu1, Cu2, Cu3 and Cu4 have 8 Cu (6 at 2.56 to 2.63 and 2 at 2.94 to 2.95 Å) and 4 Sn at 2.74 to 2.75 Å [anticuboctahedron]. Cu5 has 8 Cu (2 at 2.61, 4 at 2.63 and 2 at 2.96 Å) and 4 Sn (2 at 2.72 and 2 at 2.75 Å) [anticuboctahedron]. Cu6, Cu7, Cu8, Cu9 and Cu10 have 8 Cu at 2.56 to 2.96 Å and 4 Sn at 2.69 to 2.79 Å [anticuboctahedron]. Sn1, Sn2, Sn3, Sn4 and Sn5 have 12 Cu at 2.69 to 2.79 Å [anticuboctahedron]. The shortest Sn–Sn distance is 3.79 Å.", "PET-MAD | r²SCAN | Cmcm | 14.03 | 0.028 | 28 | 1", "PET-OMATPES | r²SCAN | Cmcm | 14.01 | 0.027 | 27 | 2", "PET-OMat | PBE | Cmcm | 14.48 | −0.004 | 16 | 2", "MACE-MPA-0 | PBE | Cmcm | 14.44 | 0.005 | 16 | 0", "Each potential's energies are on its own scale. It relaxed the elements too, and the listed phases that were likeliest to compete: 11 compounds of other formulas and 2 other structures of this formula. In PET-MAD the energy above these competing phases is 28 meV per atom, which is the height above the mixture. The crystal lies within 5 meV per atom of the lowest other listed structure in that potential, which counts as a tie.", "In PET-MAD and PET-OMATPES, the lowest mixture is 75% elemental Cu (space group Fm-3m) and 25% elemental Sn (space group Fd-3m), by atoms. In PET-OMat and MACE-MPA-0, it is 55% Cu₆Sn₅ (from the Materials Project, space group C2/c) and 45% elemental Cu (space group Fm-3m), by atoms. In PET-MAD and MACE-MPA-0, the formula's lowest other listed structure is Cu₃Sn (from the Materials Project, space group Pmmn). In PET-OMATPES and PET-OMat, it is Cu₃Sn (from the Materials Project, space group P6_3/mmc).", "Relaxing the crystal took 11 steps in PET-MAD, 13 steps in PET-OMATPES (from PET-MAD's result), 21 steps in PET-OMat and 22 steps in MACE-MPA-0."]}, "run_times": {"this_calculation": ["The learned potentials MACE-MPA-0, PET-MAD, PET-OMat and PET-OMATPES, relaxation in each, 18 runs: from 17 s (6 atoms) to 43 s (40 atoms) on 4 vCPUs, summing to 9.2 min."]}}